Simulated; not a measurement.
{"material": "amorphous Si₉₃Ba₇ oxynitride with 40% N", "nominal_atomic_percent": {"Ba": 2.68, "N": 24.66, "O": 37.0, "Si": 35.65}, "how_its_cells_were_made": "The learned potential PET-MAD-S 1.6 cooled 6 melts of about 100 atoms (starting temperature 3900 to 4200 K) at 85 to 93 K/ps, with its pressure corrected to DFT's, to 45% of their starting temperature, and then to 300 K in a few ps. VASP, in r²SCAN+rVV10 without spin, then relaxed each glass's atoms and volume at 0 K. Springs kept the hot anions from pairing. So fast a quench leaves more disorder than a real glass has, and the composition may really crystallise or unmix.", "cell": "Number 1 of 6. One cell's values scatter about the glass's.", "atoms_in_the_cell": {"Ba": 3, "N": 24, "O": 37, "Si": 35}, "structure": {"method": "A learned potential's quench, last relaxed in r²SCAN+rVV10 by our DFT code.", "cubic_cell_side_angstrom": 10.896, "positions_angstrom": {"Ba": [[4.13, 7.9, 4.17], [4.04, 1.22, 2.36], [0.01, 7.94, 8.03]], "N": [[10.35, 1.99, 3.04], [6.59, 4.74, 8.37], [0.68, 1.96, 5.47], [1.97, 3.57, 6.79], [2.9, 9.99, 1.01], [8.13, 0.83, 5.7], [1.74, 2.65, 1.18], [4.76, 7.84, 0.14], [7.36, 9.58, 4.03], [0.23, 0.23, 1.02], [8.04, 3.21, 4.15], [5.76, 1.8, 8.74], [8.9, 4.73, 9.74], [2.08, 6.2, 8.06], [10.2, 10.23, 4.45], [4.83, 6.96, 8.5], [9.22, 8.18, 2.48], [3.51, 8.47, 6.79], [5.62, 9.43, 8.82], [8.31, 2.53, 8.08], [5.4, 10.65, 6.7], [10.2, 4.29, 7.19], [1.52, 0.52, 3.1], [0.72, 8.72, 2.31]], "O": [[6.78, 3.24, 10.84], [6.02, 0.85, 0.35], [7.37, 5.51, 1.01], [1.81, 1.04, 7.81], [8.96, 3.49, 1.39], [0.55, 4.77, 4.91], [10.14, 0.61, 7.32], [7.94, 6.14, 5.42], [10.84, 7.4, 4.55], [0.14, 10.62, 9.37], [4.19, 10.29, 4.24], [7.79, 1.33, 2.23], [2.63, 8.41, 9.48], [5.75, 1.43, 4.46], [2.13, 3.74, 9.46], [7.29, 9.72, 1.3], [6.23, 7.97, 6.39], [4.15, 2.7, 0.02], [2.59, 5.06, 0.65], [2.69, 7.26, 1.06], [6.52, 7.59, 2.46], [6.43, 2.98, 6.29], [8.7, 0.45, 10.75], [6.62, 5.22, 3.53], [9.95, 8.94, 10.81], [7.11, 7.04, 9.81], [3.48, 1.45, 5.74], [4.77, 5.79, 1.96], [9.39, 5.4, 3.45], [7.72, 10.85, 8.19], [8.73, 8.81, 6.17], [4.1, 4.35, 7.93], [10.67, 2.39, 9.2], [8.43, 6.83, 7.75], [4.73, 5.21, 10.35], [0.12, 6.7, 0.54], [1.09, 5.83, 2.75]], "Si": [[5.63, 2.2, 10.39], [2.46, 4.56, 8.05], [6.72, 3.07, 7.89], [8.04, 4.97, 4.27], [6.09, 0.11, 8.23], [1.47, 6.15, 1.25], [3.2, 7.46, 8.12], [5.05, 5.33, 8.74], [8.05, 4.22, 0.28], [10.87, 5.86, 3.95], [10.37, 8.09, 1.23], [5.72, 7.93, 9.62], [8.6, 1.02, 7.33], [1.46, 10.2, 1.84], [8.51, 10.13, 5.06], [0.2, 0.89, 4.2], [2.12, 1.92, 6.44], [0.41, 3.69, 6.11], [4.1, 6.25, 0.55], [7.78, 7.47, 6.35], [9.63, 3.54, 8.53], [10.47, 8.74, 3.61], [10.14, 10.58, 10.72], [5.08, 8.99, 7.15], [0.69, 1.63, 1.9], [4.7, 0.44, 5.33], [6.38, 6.02, 2.17], [8.8, 2.54, 2.72], [7.61, 8.81, 2.63], [0.32, 1.05, 8.45], [2.61, 3.4, 0.04], [7.81, 5.84, 8.91], [3.25, 8.68, 0.08], [7.48, 0.38, 0.95], [7.1, 2.09, 5.1]]}}, "density": {"method": "The volume that VASP's r²SCAN+rVV10 gave after the learned potential's quench.", "known_error": "It was 4% from the measured density (root mean square) in 45 oxide glasses and dense films.", "g_per_cm3": 2.98}, "thermal_conductivity": {"method": "Calculated by the harmonic theory of Allen and Feldman, in r²SCAN+rVV10 without spin, by our plane-wave PAW DFT code. That relaxed the cell's atoms again at its volume, to 0.003 eV/Å, and found its force constants by perturbation theory, at 500 eV and Γ. They were interpolated to 4×4×4 wavevectors, with the long-ranged forces of the Born charges. A mode's diffusivity sums its couplings to the others by the heat flux, and we gave that sum's delta function a Gaussian's standard deviation of 1.6 meV, which is four spacings of the lower half of the modes. The modes have Bose–Einstein statistics, and the structure is frozen at every temperature. Anharmonicity, the long free paths of sound waves, any electrons' heat and a film's interfaces are left out.", "known_error": "It usually reads low, and it failed its check on films. For about 55 bulk oxide glasses at room temperature, it gave a median 0.8 of the measured value, and 0.65 to 1.1 for eight in ten. About a quarter of those were measured as diffusivities, which we multiplied by our own heat capacities. For 19 oxide and nitride films the median was 0.8 too, but that range was 0.5 to 1.6, and it predicted the changes between one laboratory's films no better than assuming none. In–Zn and In–Ga–Zn oxides read 0.45 to 0.75, and no oxide of Hf or Zr could be checked. Other temperatures are nearly unchecked, and the cold values can be much lower still, as Si₃N₄'s was at 100 K.", "at_300_k_w_per_m_k": 0.962, "along_x_y_and_z_at_300_k_w_per_m_k": [0.881, 1.1, 0.906], "by_temperature_w_per_m_k": {"100 K": 0.403, "150 K": 0.61, "200 K": 0.763, "250 K": 0.877, "300 K": 0.962, "400 K": 1.08, "500 K": 1.15, "600 K": 1.2}}, "dielectric_response": {"method": "Perturbation theory in r²SCAN+rVV10 by our DFT code, on a shifted 2×2×2 mesh, with the ions' part from the harmonic modes at Γ. One soft mode can dominate that part in a cell.", "known_error": "These weren't themselves checked against measurements. In 356 oxide cells both constants were a median 2% above those of a method in VASP, whose static constant erred by about 25% against measured oxides. That one was 1.6 to 1.8 times too high for five of nine films with much La or Zr, and only 0.4 to 0.6 of the four highest measured constants, those of Nb₂O₅, SrTa₂O₆, LaLuO₃ and a bismuth borate.", "electronic_dielectric_constant": 2.96, "static_dielectric_constant": 7.79, "mean_born_charges_e": {"Ba": 2.69, "N": -2.16, "O": -1.84, "Si": 3.19}}, "run_times": ["r²SCAN+rVV10 relaxation, perturbation theory with a field and Allen–Feldman sums in our DFT code (99 atoms): 432 s on 16 vCPUs (AMD EPYC)."]}